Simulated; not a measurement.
{"formula": "LaMgSn6", "space_group": "P4/mmm", "property": "optical response and colour of a metal", "method": {"name": "r²SCAN", "program": "dft", "known_error": "In our tests on 21 metals, its reflectance near 633 nm missed the measured one by 4 percentage points in the median, but by 19 to 28 in copper, TiN and AuAl₂, and in an earlier test by 38 in VN."}, "notes": ["The spectrum is that of independent particles, without local fields or spin–orbit coupling. The free electrons' damping isn't calculated, but taken as 0.1 eV. The transitions between bands are smeared by 0.1 eV, and their lifetimes, which would smooth peaks and dips, are left out.", "A reflectance is a flat surface's at normal incidence, and the colour is that of its mirror reflection in daylight. They and ε are means over polarisations. The film is free-standing and has that mean ε, and the sunlight is AM1.5G. The sphere is far smaller than the wavelength, and a value for a range is a mean over photon energy.", "r²SCAN misplaces the f levels of La, so the transitions from or to them are unreliable.", "The lowest plasmon is taken as the first energy at which ε₁ rises through zero with an ε₂ under 2, or under 5 if that zero is sharp. The strongest peak of energy loss can lie far higher. Over 8 eV ε₁ often grazes zero, so the plasmon can be many eV wide, and another zero could have counted. Its energy hasn't been tested against measurement.", "The remaining notes are on the crystal's structure and ground state.", "r²SCAN puts grey tin, the reference for Sn, about 0.1 eV per atom too far below white tin, the metal (against the real difference in Mehl et al., arXiv:2010.07168). So a metal's formation energy can be about 0.1 eV too high for each Sn atom, as our fit to measured intermetallics also finds, with a wide scatter. That changes its energy above the hull only where elemental Sn is a competing phase."], "structure": {"cell": {"a": 6.874, "c": 4.494}, "sites": [["La", "1a", 0, 0, 0], ["Mg", "1c", 0.5, 0.5, 0], ["Sn", "2f", 0, 0.5, 0], ["Sn", "4k", 0.2706, 0.2706, 0.5]], "relaxed_in": "r²SCAN", "starting_structure": "a calculated one from the Alexandria database"}, "values": {"unscreened_plasma_energy_of_free_electrons_eV": 5.49, "least_unscreened_plasma_energy_over_polarisations_eV": 4.88, "polarisation_of_plasmon_and_onset": "across c", "lowest_plasmon_eV": 13.11, "interband_onset_eV": null, "reflectance_percent": {"450 nm": 69, "550 nm": 72, "633 nm": 73, "650 nm": 73}, "permittivity_at_633_nm": {"ε1": -18, "ε2": 27}, "interband_ε2": {"0.5 eV": 123, "0.75 eV": 97, "1 eV": 76, "1.25 eV": 62, "1.5 eV": 39, "2 eV": 26, "3 eV": 15, "5 eV": 4.4}, "plasmonic_quality_−ε1/ε2_at_633_nm": 0.69, "colour_CIELAB": {"L*": 88, "a*": 0, "b*": 2, "C*": 2}, "sunlight_absorbed_by_an_opaque_piece_percent": 25, "daylight_through_a_10_nm_film_percent": 15, "width_of_hyperbolic_range_eV": 0.0, "absorption_of_a_small_sphere_in_water_um2_per_um3": {"400 to 700 nm": 10, "700 to 1350 nm": 2.3}, "mean_interband_ε2_from_800_to_2500_nm": 77}, "ground_state": {"method": "r²SCAN", "program": "dft", "energy_above_hull_meV_per_atom": 71, "magnetic_order": "none"}, "notes_on_the_results": {"notes": ["The free electrons' plasma energy is 5.49 eV (5.8 across c and 4.9 along c). The plasmon is given for light polarised across c, where the crystal conducts best. With the transitions between bands, the lowest plasmon lies at 13.11 eV, where that polarisation's ε₁ rises through zero and ε₂, with the free electrons' part, is 0.19.", "For light polarised across c, the ε₂ of the transitions between bands is already over 1 at 0.3 eV, the lowest energy that is looked at, so no onset is given. A clear window, in which it stays under 1 just above the plasmon, is looked for only where the plasmon lies under 5 eV.", "At 633 nm, depending on the polarisation, it reflects 76% across c and 68% along c, a contrast of 8 points.", "The absorption of a small sphere of it in water has no strong, clear peak between 0.5 and 5 eV, but rises to 61 μm² per μm³ by 5 eV. The sphere's plasmon needs ε₁ near −3.5 and a small ε₂."]}, "run_times": {"this_property": ["r²SCAN single point with independent-particle optics (8 atoms, 300 k-points, 150-point k-mesh for the optics, 125 bands, k·p interpolation between the k-points): 56 s on 4 vCPUs (AMD EPYC)."]}}